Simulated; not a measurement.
{"formula": "Pd3AgB", "space_group": "Pm-3m", "property": "electric field gradients and quadrupole couplings", "method": {"name": "r²SCAN", "program": "our DFT code", "known_error": "In our tests on 74 crystals, 83 quadrupole couplings of various elements lay typically 10% from the measured ones, and within 25% four times in five, though small ones can be far off."}, "notes": ["The gradients are for atoms at rest. Vzz is the tensor's principal value of largest size. A coupling is the size of eQVzz/h, for the isotope's tabulated quadrupole moment Q (Stone, IAEA, INDC(NDS)-0833, 2021).", "The gradient at Pd is what is left of large parts that cancel. In our repeats of gradients over 0.3 × 10²¹ V/m² that passed our other checks, our DFT code's and VASP's sizes differed by over a quarter at 3 of 36 sites of Pd and 12 of 55 of Pt."], "caution": "Some of these results are doubtful; see the notes after them.", "values": {"sites": {"Pd": {"Vzz_1e21_V_per_m2": 0.62, "asymmetry": 0.0, "isotope": "105Pd", "quadrupole_coupling_size_MHz": 9.96, "highest_NQR_line_MHz": 2.99}, "Ag": {"Vzz_1e21_V_per_m2": 0.0}, "B": {"Vzz_1e21_V_per_m2": 0.0}}}, "structure": {"cell": {"a": 4.157}, "sites": [["Pd", "3c", 0, 0.5, 0.5], ["Ag", "1a", 0, 0, 0], ["B", "1b", 0.5, 0.5, 0.5]], "relaxed_in": "r²SCAN", "starting_structure": "a calculated one from the Alexandria database"}, "ground_state": {"method": "r²SCAN", "program": "our DFT code", "energy_above_hull_meV_per_atom": 40, "magnetic_order": "none"}, "notes_on_the_results": {"notes": ["At Pd, a coarser mesh of k-points may change the gradient by up to a quarter, or by 0.04 × 10²¹ V/m² where it is small."]}, "run_times": {"this_property": ["Our DFT code, r²SCAN single point with electric field gradients, 2 runs (5 atoms): 8 s (2,916 k-points) and 13 s (5,488 k-points) on 4 vCPUs (AMD EPYC)."]}}